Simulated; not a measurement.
{"formula": "CoW(PO4)2", "space_group": "P2_1/m", "property": "band gap and magnetic moments under pressure", "method": {"name": "r²SCAN+U (U = 2.3 eV on Co and 3 eV on W), from cells of slightly less and more volume with the shape and atoms relaxed, at 0 K", "program": "dft", "known_error": "In our tests of r²SCAN on nine mostly stiff crystals without moments, the gap's dE/d ln V was on average 1.0 eV from the measured one and its dE/dP 7 meV per GPa, though a soft crystal's error per GPa can be many times that, and those tests say nothing of a magnet's slopes."}, "notes": ["The slopes leave out spin–orbit coupling, which can change them.", "The remaining notes are on the crystal's structure and ground state.", "The gap in r²SCAN+U may be too narrow, but a U on Mo or W can also open a gap in a crystal that is really a metal.", "The magnetic orders were compared without spin–orbit coupling, which is strong on W, and can change which is lowest.", "r²SCAN+U can choose the wrong magnetic order, or give one to a crystal that really has none."], "caution": "Some of these results are doubtful; see the notes after them.", "structure": {"cell": {"a": 4.842, "b": 5.881, "c": 9.991, "beta": 91.99}, "sites": [["Co", "2e", 0.0782, 0.25, 0.2173], ["W", "2e", 0.4293, 0.25, 0.7203], ["P", "2e", 0.6076, 0.25, 0.4113], ["P", "2e", 0.8722, 0.25, 0.9103], ["O", "2e", 0.1766, 0.25, 0.8807], ["O", "2e", 0.3004, 0.25, 0.3887], ["O", "2e", 0.692, 0.25, 0.5588], ["O", "2e", 0.8283, 0.25, 0.0576], ["O", "4f", 0.2536, 0.5434, 0.6626], ["O", "4f", 0.2855, 0.5514, 0.1668]], "relaxed_in": "r²SCAN+U (U = 2.3 eV on Co and 3 eV on W)", "starting_structure": "a calculated one from the Materials Project"}, "values": {"gap_slope_with_pressure_meV_per_GPa": -5.2, "gap_slope_with_log_volume_eV": 0.3, "least_direct_gap_slope_with_log_volume_eV": 0.22, "log_moment_slope_with_log_volume": 0.05, "hydrostatic_bulk_modulus_GPa": 56.9}, "ground_state": {"method": "r²SCAN+U", "program": "dft", "energy_above_hull_meV_per_atom": 56, "band_gap_eV": 1.86, "band_gap_with_spin_orbit_eV": 1.85, "magnetic_order": "antiferromagnetic"}, "notes_on_the_results": {"notes": ["With 2% less and more volume (steps of 0.02 in ln V), and the shape and atoms relaxed, in the same magnetic order, the pressure changes by +1.18 and −1.09 GPa, which is a bulk modulus of 56.9 GPa. Each 1% of volume changes a by 0.37%, b by 0.24% and c by 0.39%, and the angles too.", "The r²SCAN+U gap changes by −4 meV when squeezed and by +8 meV when stretched, so dE/d ln V is 0.30 eV and dE/dP is −5.2 meV per GPa. The two sides differ, so that slope is rough.", "The least direct gap changes by −3 meV when squeezed and by +6 meV when stretched, so its dE/d ln V is 0.22 eV and its dE/dP is −3.8 meV per GPa. The two sides differ, so that slope is rough.", "The integral of the spin density's size, which is 0.42 μB per atom, changes by −0.11% when squeezed and by +0.11% when stretched, so d ln m/d ln V is 0.05.", "A slope of under 1 eV in the volume is within the method's error, so even its sign is unsure.", "The remaining notes are on the crystal's structure and ground state.", "The lowest calculated mixture of competing phases rests on the fitted energy of W, with which that metal's compounds are usually off by 0.1 eV for each of its atoms, and seldom by over 0.3. Alloys and other metal-rich compounds of W are left out in r²SCAN+U, and one of them might lower the mixture."]}, "run_times": {"this_property": ["r²SCAN+U relaxation in a fixed cell, 7 runs (24 atoms, 140 k-points, spin-polarised): from 92 s (5 steps) to 2.9 min (7 steps) on 16 vCPUs (AMD EPYC), summing to 17 min.", "r²SCAN+U single point with band energies, 3 runs (24 atoms, 140 k-points, spin-polarised): from 42 s (bands at 59 k-points) to 50 s (bands at 62 k-points) on 16 vCPUs (AMD EPYC), summing to 2.3 min.", "Together these used 5.1 vCPU-hours."]}}